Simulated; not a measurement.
{"formula": "AgCuGa2Se4", "space_group": "I-4", "property": "point defect", "of": {"defect": "N on Se's site"}, "method": {"name": "r²SCAN supercell at one k-point, searched from several starting structures in PBEsol, corrected for its size, and set against HSE06's band edges", "program": "VASP 6.6.1, with our DFT code for the band edges and the permittivity, and pydefect 0.10.1 for the correction", "known_error": "Twenty-four acceptors' levels were 0.26 eV from measured ones on average, and mostly too deep; formation energies were 0.5 eV off for Schottky and Frenkel pairs, nearly all in halides, and a like calculation of neutral oxygen vacancies was 0.8 eV off."}, "notes": ["Charges from +1 to −1 were calculated, in a supercell of 48 atoms whose images lie 10.7 Å apart. There, at one mean-value k-point, away from Γ, VASP relaxed ten defect structures with PBEsol, and then, with r²SCAN, the best at each charge that the defect held. A relaxation stops, often at its first step in the second functional, once it is predicted to gain under 4 meV more in the first or 8 meV in the second, and that gain is counted. One that runs out of steps may have up to 50 meV left. The size correction (after Kumagai and Oba) uses a static permittivity of 11.4 to 11.9 by axis.", "N₂ is taken as no richer than at 1000 K and 1 bar, and all else is at 0 K.", "Only the nearest neighbours are listed, so longer bonds may be left out.", "The remaining notes are on the crystal's structure and ground state.", "r²SCAN puts Cu's and Ag's filled d levels too high, so such a compound's gap is typically 0.6 to 1.1 eV too narrow, and can close."], "caution": "Some of these results are doubtful; see the notes after them.", "structure": {"cell": {"a": 5.785, "c": 11.144}, "sites": [["Ag", "2a", 0, 0, 0], ["Cu", "2c", 0, 0.5, 0.25], ["Ga", "2b", 0, 0, 0.5], ["Ga", "2d", 0, 0.5, 0.75], ["Se", "8g", 0.2352, 0.2361, 0.3682]], "relaxed_in": "r²SCAN", "starting_structure": "a calculated one from the Materials Project"}, "values": {"host_band_gap_eV": 1.31, "stable_charges": [0, -1], "transition_levels": [{"charges": "0/-1", "above_valence_band_eV": 0.05, "below_conduction_band_eV": 1.26, "kind": "shallow acceptor"}], "formation_energy_with_fermi_level_at_valence_band_top_eV": {"0": 2.92, "-1": 2.97}, "formation_energy_with_fermi_level_in_mid_gap_eV": 2.31, "growth_for_these_energies": {"favours_the_defect": "most", "chemical_potentials_from_elements_at_0_K_eV": {"N": -1.03, "Se": -0.78}, "in_equilibrium_with": ["the phases into which the crystal would decompose, in its place", "elemental Ag", "N₂ gas at 1000 K and 1 bar", "solid AgGaSe₂ from the Materials Project", "solid GaSe from the Materials Project"]}}, "ground_state": {"method": "r²SCAN", "program": "our DFT code", "energy_above_hull_meV_per_atom": 11, "magnetic_order": "none"}, "notes_on_the_results": {"notes": ["Aligned by the mean electrostatic potential, HSE06's valence-band top lies 0.52 eV below r²SCAN's, and its conduction-band bottom 0.22 eV above r²SCAN's, whose gap is 0.57 eV with the supercell's settings. Unless it is said below, a deep level stays put while those edges move, so its depth changes by that edge's shift.", "The level (0/−1) is shallow: no deeper state of its hole was found by a search that began in PBEsol, and a hydrogen-like model with a calculated band mass of 0.49 free-electron masses binds it by roughly 0.05 eV.", "At a charge of −1, it has 2 Ga at 1.90 Å, 1 Cu at 1.96 Å and 1 Ag at 2.25 Å, where Se had 2 Ga at 2.43 Å, 1 Cu at 2.43 Å and 1 Ag at 2.61 Å, and lies 0.3 Å off the site.", "These energies put the crystal 11 meV per atom above its competing phases of other formulas, which is within the functional's error, so it is taken as level with them, which narrows the chemical potentials' range or fixes them.", "With the Fermi level at the valence-band top, the formation energy is 4.23 eV at a charge of +1. By these runs that charge is never stable, and in a larger cell the defect may not keep it."]}, "run_times": {"this_property": ["Our DFT code, r²SCAN single point (8 atoms, 4×4×4 k-mesh): 13 s on 4 vCPUs (Intel Xeon).", "Our DFT code, HSE06 single point with band energies (8 atoms, 75 k-points, bands at 1 k-point): 63 s on 16 vCPUs (Intel Xeon).", "Our DFT code, r²SCAN single point with band energies (8 atoms, 5×5×5 k-mesh, bands at 4 k-points): 13 s on 4 vCPUs (Intel Xeon).", "Our DFT code, r²SCAN DFPT Γ-point phonons, permittivity and Born charges with their ground state (8 atoms, 200 k-points, further k-points of its own for the field's response): 2.5 min on 16 vCPUs (AMD EPYC).", "pydefect, finite-size charge corrections, 10 runs: 1 to 3 s each on 4 vCPUs (AMD EPYC), summing to 21 s.", "Its runs, timed or not, include those on the perfect crystal, and any on an element, but not those behind its hull of competing phases."]}}